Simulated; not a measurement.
{"formula": "SnF4", "space_group": "I4/mmm", "property": "doping limits", "method": {"name": "r²SCAN+rVV10 supercells of the charged native defects, at one k-point, corrected for their size, and set against HSE06's band edges", "program": "VASP 6.6.1, with our DFT code for the band edges and the permittivity, and pydefect 0.10.1 for the correction", "known_error": "Where two crystals' limits differed by 0.75 eV or more, the one with the lower value had reached the higher measured carrier density in 26 of 26 p-type pairs, mostly against three oxides, and 36 of 47 n-type ones, and in wide gaps the limits can be too hopeful by 0.7 eV or more."}, "notes": ["The limits are from vacancies of Sn and F; interstitial Sn and F; the antisites F on Sn and Sn on F. Net charges are in brackets, with any spin. With its electrons paired, each is taken at its usual charges, or, if it has none, at growing charges of both signs, up to one that is too great for it, and beyond 4 only as far as its ions' full charges lead. Unpaired electrons are tried where one of those states has a level for them. A listed state needn't be the defect's stable one anywhere in the gap, and at a high charge may include carriers that the host traps beside it. The supercell has 80 atoms, and its images lie 11.2 Å apart. There, at one mean-value k-point, away from Γ, VASP relaxed 60 defect structures with PBEsol, and then, with r²SCAN+rVV10, each defect's best at each charge that it held. A relaxation stops, often at its first step in the second functional, once it is predicted to gain under 4 meV more in the first or 8 meV in the second, and that gain is counted. One that runs out of steps may have up to 50 meV left. The size correction (after Kumagai and Oba) uses a static permittivity of 4.0 to 10.5 by axis.", "A limit is the Fermi level at which the first of these native defects costs nothing, and says nothing of whether a dopant dissolves or is shallow. The growth may be as rich in F as the element is at 0 K, and isn't limited by the hot gas.", "The remaining notes are on the crystal's structure and ground state.", "The gap of a halide in r²SCAN+rVV10 is typically 25 to 35% too narrow, by our tests."], "caution": "The crystal's structure or ground state is in some doubt; see the notes after the results.", "values": {"host_band_gap_eV": 5.67, "p_type_limit_above_valence_band_eV": null, "n_type_limit_below_conduction_band_eV": null, "growth_for_these_limits": "the best for each doping"}, "structure": {"cell": {"a": 4.062, "c": 7.67}, "sites": [["Sn", "2a", 0, 0, 0], ["F", "4c", 0, 0.5, 0], ["F", "4e", 0, 0, 0.2462]], "relaxed_in": "r²SCAN+rVV10", "starting_structure": "a measured one from the Crystallography Open Database"}, "ground_state": {"method": "r²SCAN+rVV10", "program": "our DFT code", "energy_above_hull_meV_per_atom": 0, "magnetic_order": "none"}, "notes_on_the_results": {"notes": ["Aligned by the mean electrostatic potential, HSE06's valence-band top lies 1.13 eV below r²SCAN+rVV10's, and its conduction-band bottom 0.36 eV above r²SCAN+rVV10's, whose gap is 4.18 eV with the supercell's settings. These values leave out spin–orbit coupling, which hardly changes the ground state's gap. HSE06 can make a gap this wide too narrow, and both limits too hopeful. In our tests the limits were up to 0.7 eV too hopeful in main-group oxides and nitrides, and the gaps fell shortest in salts, while those of titanates and a tantalate were about right. The chemical potentials are bounded by the crystal's competing phases, calculated in our DFT code with r²SCAN+rVV10 at 0 K. Any lower form of its own formula is ignored.", "p-type limit: not settled, since the whole cell rearranged around one form of interstitial Sn (4+), which might pin first. The structures that did settle put it at 0.19 eV or more, counted from the valence-band top into the gap. With the Fermi level at that value, the F vacancy (+) costs nothing. This is with chemical potentials, counted from the elements at 0 K, of −13.37 eV for Sn and 0.00 eV for F, in equilibrium with F₂.", "In that growth, with the Fermi level at the valence-band top, the formation energies, in the order in which the donors would pin it, are −0.19 eV for the F vacancy (+), −0.73 eV for Sn on F (5+), −0.14 eV for interstitial F (+), 1.06 eV for interstitial Sn (4+), 2.31 eV for Sn on F (4+, spin 1/2), 3.75 eV for interstitial Sn (3+, spin 1/2), 4.70 eV for Sn on F (3+), 6.13 eV for interstitial Sn (2+), 8.74 eV for Sn on F (2+, spin 1/2) and 12.62 eV for Sn on F (+). For a lower form of interstitial Sn (3+, spin 1/2), interstitial Sn (+) and a lower form of Sn on F (+) there is only a rough estimate from PBEsol, by which each would pin the Fermi level later. Around the F vacancy (+), its nearest Sn (at first 1.89 Å away) moves about 0.65 Å outwards.", "n-type limit: not settled, since a calculation gave no energy for interstitial F (−), which might pin first. The structures that did settle put it at −0.40 eV or more, counted from the conduction-band bottom into the gap. Only with the Fermi level at that value would the F vacancy (−) and the Sn vacancy (4−) cost nothing. This is with chemical potentials, counted from the elements at 0 K, of −2.46 eV for Sn and −2.73 eV for F.", "In that growth, with the Fermi level at the conduction-band bottom, the formation energies, in the order in which the acceptors would pin it, are 0.40 eV for the F vacancy (−), 1.58 eV for the Sn vacancy (4−), 4.95 eV for F on Sn (4−, spin 1/2), 4.54 eV for the Sn vacancy (3−, spin 1/2), 6.38 eV for F on Sn (3−), 9.39 eV for F on Sn (2−, spin 1/2) and 12.87 eV for F on Sn (−, spin 1). For Sn on F (−) and Sn on F (3−) there is only a rough estimate from PBEsol, by which each would pin the Fermi level later. Around the F vacancy (−), its nearest Sn (at first 1.89 Å away) moves about 0.4 Å inwards.", "F on Sn (+) is left out, since it doesn't hold that charge here, and takes electrons from the valence band or from distant atoms. F on Sn (5−) is left out, since it doesn't hold that charge here, and gives electrons to the conduction band or to distant atoms. Whether a defect holds a charge was tested only in PBEsol or r²SCAN, so a state that is left out might be held with the Fermi level between r²SCAN's band edge and HSE06's. One of the runs for each of F on Sn (+), F on Sn (−, spin 1) and F on Sn (5−) gave no usable energy, so a cheaper form may have been missed.", "The remaining notes are on the crystal's structure and ground state.", "Learned potentials relaxed some other structures of this formula and put them higher, and DFT didn't calculate them, so one may still be lower."]}, "run_times": {"this_property": ["Our DFT code, r²SCAN single point, 2 runs (5 atoms): 4 s (128 k-points) and 6 s (600 k-points) on 4 vCPUs (AMD EPYC).", "Our DFT code, r²SCAN single point with band energies, 3 runs (5 atoms): from 4 s (7×7×7 k-mesh, bands at 4 k-points) to 7 s (128 k-points, bands at 90 k-points) on 4 vCPUs (AMD EPYC), summing to 16 s.", "Our DFT code, HSE06 single point with band energies (5 atoms, 75 k-points, bands at 1 k-point): 8 s on 16 vCPUs (AMD EPYC).", "Our DFT code, r²SCAN DFPT Γ-point phonons, permittivity and Born charges with their ground state (5 atoms, 128 k-points, further k-points of its own for the field's response): 15 s on 4 vCPUs (AMD EPYC).", "pydefect, finite-size charge corrections, 74 runs: 2 to 4 s each on 4 vCPUs, summing to 3.2 min.", "Our DFT code, r²SCAN DFPT permittivity and Born charges with their ground state (5 atoms, 128 k-points, further k-points of its own for the field's response): 8 s on 4 vCPUs (AMD EPYC).", "Our DFT code, RPA@r²SCAN dielectric matrix at one q-point with its ground state (5 atoms, 9 k-points, 568 empty bands, 150 eV screening cutoff): 5 s on 4 vCPUs (AMD EPYC).", "Our DFT code, DD-RSH-CAM single point (5 atoms, 75 k-points): 8 s on 16 vCPUs (AMD EPYC).", "Our DFT code, DD-RSH-CAM's screened stand-in single point with band energies (5 atoms, 75 k-points, bands at 1 k-point): 12 s on 16 vCPUs (AMD EPYC).", "Its runs, timed or not, include those on the perfect crystal, and any on an element, but not those behind its hull of competing phases."]}}